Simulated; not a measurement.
{"formula": "KBaAs", "space_group": "P6_3/mmc", "property": "spin–orbit splittings at the band edges", "method": {"name": "r²SCAN with spin–orbit coupling", "program": "dft", "known_error": "In our tests on 11 semiconductors with no atom heavier than tellurium, r²SCAN's split-off energies were typically 5% under the measured ones (in Carrier and Wei, arXiv:cond-mat/0403409), while its gaps are usually too narrow, and its spin splittings have had only one test against measurement (Sakano et al., arXiv:1205.3005)."}, "notes": ["The bands, and so the gap, were made self-consistent with spin–orbit coupling, with no atom moved.", "The crystal has an inversion, which with time reversal keeps every level twofold, so no band's spins are split."], "caution": "The crystal's structure or ground state is in some doubt; see the notes after the results.", "values": {"r²SCAN_gap_without_the_coupling_eV": 0.92, "r²SCAN_gap_with_the_coupling_eV": 0.91, "valence_top_at": "Γ", "conduction_bottom_at": "K", "valence_spin_splitting_meV": 0, "valence_spin_splitting_coefficient_α_eV_Å": 0, "conduction_spin_splitting_meV": 0, "conduction_spin_splitting_coefficient_α_eV_Å": 0}, "structure": {"cell": {"a": 5.668, "c": 7.064}, "sites": [["K", "2a", 0, 0, 0], ["Ba", "2c", "1/3", "2/3", 0.25], ["As", "2d", "1/3", "2/3", 0.75]], "relaxed_in": "r²SCAN+rVV10", "starting_structure": "a calculated one from the Open Quantum Materials Database"}, "ground_state": {"method": "r²SCAN+rVV10", "program": "dft", "energy_above_hull_meV_per_atom": 0, "magnetic_order": "none"}, "notes_on_the_results": {"notes": ["Without the coupling, neither edge is a threefold level that lies clear of the other bands, so no split-off energy is given.", "The remaining notes are on the crystal's structure and ground state.", "The crystal's relaxation moved far from the starting structure.", "The crystal's relaxation began in space group Pnma with 12 atoms in the primitive cell, and ended within 0.03 Å of the higher symmetry of space group P6_3/mmc.", "At its size, the gap in r²SCAN+rVV10 is typically 20 to 40% too narrow, by our tests, and can be under half the real one."]}, "run_times": {"this_property": ["r²SCAN single point, 2 runs (6 atoms): 10 s (294 k-points) and 11 s (4×4×4 k-mesh) on 4 vCPUs (Intel Xeon).", "r²SCAN single point with band energies, 2 runs (6 atoms, 4×4×4 k-mesh): 9 s (bands at 12 k-points) and 14 s (bands at 49 k-points) on 4 vCPUs (Intel Xeon).", "r²SCAN+SOC single point with band energies (6 atoms, 4×4×4 k-mesh, with a search for the band edges over many further k-points): 8 s on 16 vCPUs (Intel Xeon).", "Together these used 5.1 vCPU-minutes."]}}